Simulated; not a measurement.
{"formula": "Ca2Mg3Al", "space_group": "R-3m", "property": "Bader charges", "method": {"name": "r²SCAN, with Bader's analysis of the density", "program": "our DFT code", "known_error": "In our tests on over 100 crystals, our DFT code's and VASP's mean charges of an element differed by 0.01 e in the median, and by about 0.3 e at most, in perchlorates, where our DFT code's match a calculation with all the electrons."}, "notes": ["A Bader charge is not an oxidation state: in a salt it's usually smaller, and in an alloy it also counts how the atoms share the space.", "Our own script averages the atoms' charges, and gives any maximum of the density on a bond between two like atoms of a non-metal or metalloid to those atoms.", "Electrons between the atoms, as in an electride, count as an atom's unless the density has a maximum there."], "caution": "Some of these results are doubtful; see the notes after them.", "values": {"mean_charges_e": {"Ca": 1.26, "Mg": null, "Al": -2.73}, "mean_basin_volumes_Å3": {"Ca": 17.2, "Mg": 19.6, "Al": 51.8}, "electrons_outside_the_atoms_per_formula_unit": null}, "structure": {"cell": {"a": 6.045, "c": 14.893}, "sites": [["Ca", "6c", 0, 0, 0.3728], ["Mg", "9d", 0.5, 0, 0.5], ["Al", "3a", 0, 0, 0]], "relaxed_in": "r²SCAN", "starting_structure": "a calculated one from the Alexandria database"}, "ground_state": {"method": "r²SCAN", "program": "our DFT code", "energy_above_hull_meV_per_atom": 30, "magnetic_order": "none"}, "notes_on_the_results": {"notes": ["The density has maxima away from the nuclei, whose 1.09 electrons per formula unit belong to no atom.", "Some are so faint that a small change of the density could remove them. Mg has +0.43 e with them and about +0.07 without, so its charge is not settled.", "The basins leave out 8% of the cell, where the density is under 0.001 electrons per bohr³ or belongs to no atom."]}, "run_times": {"this_property": ["Our DFT code, r²SCAN single point with Bader charges (6 atoms, 8×8×8 k-mesh): 11 s on 4 vCPUs (AMD EPYC)."]}}